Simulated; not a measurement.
{"material": "amorphous SiO₂/largely crystalline HfO₂ with an oxide layer of 75% Ta and 25% Mo", "family": "dipole layers between amorphous silica and largely crystalline hafnia", "design": {"dopant": "Mo", "codopant": "Ta", "share": 75}, "added_cations_1e14_per_cm2": {"Mo": 1.81, "Ta": 5.44}, "method": "Learned potentials made this structure. NEP89 quenched the two films, and PET-MAD relaxed them, and then, with every mass set to 25 u, melted the middle of the stack at 5000 K, held it at 3200 K for 4.5 ps, cooled it to 1400 K in 9 ps and then to 100 K, and relaxed it. r²SCAN at 500 eV (PAW, Γ point, dipole correction) then relaxed it for up to 12 steps, towards 0.12 eV/Å. Atoms tagged 0 stayed where the potentials put them, and those tagged 2 moved as one body. The undoped stacks' and crystalline oxides' values were calculated beforehand in the DFT code, with the same PAW files. A threshold shift is the vacuum step of a blank, which is the same stack with a layer of HfO₂, less this stack's.", "check_against_measurements": "This method missed its check: for six elements, differences between mean shifts were 0.32 V off, where 0.25 was allowed and predicting no change gives 0.44. That supports a large change's direction, and not its size. The other quantities are unchecked. No measured shift was compared for Mo.", "limits": "There is no silicon channel, gate metal or fixed charge, and the layer was put at the interface by hand. The potentials have no explicit long-range electrostatics. PET-MAD's energies favour large dipoles more than r²SCAN's do, so it probably exaggerates differences between layers. The slab's free faces can set its gap. The melt's height is fixed by an assumed volume for each oxide, which the added thickness mostly repeats.", "note": "This is one small glass. Its step scatters from glass to glass by 0.6 to 1.2 V, depending on the layer, so only the mean of many is a prediction. A state's shares are as the DFT code divides it among the atoms, and another division would give other shares.", "zero_of_the_shifts": "The blank only adds HfO₂ to HfO₂, which should shift nothing, yet its vacuum step lies 0.26 ± 0.05 V from that of the stack with no layer, for an unknown cause. So the zero of these shifts is unsure by about that much, and those from the blank were mostly more negative than the measured ones.", "threshold_shift_of_all_cells_V": {"mean": -0.332, "standard_error": 0.071, "cells": 123, "mean_from_the_stack_with_no_layer": -0.061}, "r2SCAN": {"vacuum_step_hafnia_less_silica_eV": -1.251, "slab_gap_eV": 1.946, "highest_filled_state_shares": {"O": 0.94, "Si": 0.0, "Hf": 0.04, "Ta": 0.01, "Mo": 0.0}, "lowest_empty_state_shares": {"O": 0.38, "Si": 0.02, "Hf": 0.01, "Ta": 0.01, "Mo": 0.58}, "threshold_shift_V": -0.573, "largest_force_left_eV_per_angstrom": 0.084, "dopants": {"Mo": {"effective_coordination_number": 4.56, "oxygen_bond_angstrom": 1.832, "share_of_its_oxygens_on_Si": 0.2, "share_of_its_oxygens_on_Hf": 0.6}, "Ta": {"effective_coordination_number": 4.97, "oxygen_bond_angstrom": 1.938, "share_of_its_oxygens_on_Si": 0.25, "share_of_its_oxygens_on_Hf": 0.68}}, "Si_O_Si_bridges": 43, "oxygens_on_one_Si": 10, "O_O_bonds": 0}, "structure_from_the_learned_potentials": {"cell_angstrom": [10.5, 10.5, 30.0], "elements": "O Si O O O O O O Si Si O O O Si O O O Si O O Si O O O Si Si O Si Si Si Si O O O O O O Si Si O Si O Si O O O O O Si Si O O O Si O O O Si O O Si O Si O O Si Si O O O O O Hf O O O Hf O O O O O O O O O Hf O Hf O O O O O O O Hf O O O O O Hf O Hf O O O Hf O Hf Hf Hf O O O Hf O Hf Hf O O O Hf Hf O Hf O Hf O O Hf O O O Hf O Hf Hf Hf O Hf O O O O O O O Ta Ta O O O O O O O Ta O Mo O Ta Mo O Ta O O O O Ta O O", "tags": "11000011000111110101000110110001100010001001010111000100100101010110100021211122221122221212212211122111121222221212111121122122212211111212211111111111111111111111111111111", "positions_angstrom": [[1.944, 7.343, 20.066], [0.804, 1.149, 9.335], [7.84, 9.416, 5.727], [8.157, 5.403, 7.516], [1.144, 0.239, 5.974], [3.814, 4.537, 5.714], [6.616, 8.848, 10.402], [6.524, 0.953, 9.858], [5.002, 1.686, 6.249], [2.759, 5.348, 6.677], [5.724, 2.92, 5.503], [4.091, 1.573, 11.636], [4.326, 9.984, 10.095], [3.284, 0.23, 11.129], [8.376, 4.904, 12.753], [6.498, 6.714, 12.022], [7.448, 3.324, 9.024], [9.538, 5.227, 11.605], [1.737, 1.59, 8.096], [10.065, 0.698, 14.565], [8.158, 5.497, 5.888], [0.932, 2.723, 5.776], [3.029, 6.828, 6.095], [9.132, 4.983, 10.019], [9.853, 8.323, 11.835], [9.995, 9.21, 8.779], [9.889, 8.642, 10.254], [1.146, 3.033, 11.526], [6.322, 9.556, 6.293], [4.019, 7.942, 6.711], [8.679, 4.283, 8.566], [5.115, 5.827, 10.108], [10.103, 6.72, 11.902], [1.177, 5.092, 6.576], [6.14, 9.698, 7.911], [0.122, 8.522, 5.731], [1.191, 1.863, 12.649], [4.744, 5.787, 8.573], [5.435, 4.437, 5.958], [9.903, 0.354, 8.829], [5.198, 5.764, 11.712], [5.652, 0.36, 5.632], [0.051, 3.935, 6.353], [4.05, 6.389, 12.648], [9.838, 3.474, 7.748], [4.939, 3.172, 9.816], [8.956, 8.503, 7.767], [1.88, 0.364, 10.288], [8.708, 1.266, 15.215], [6.154, 2.363, 9.13], [4.578, 7.365, 8.147], [5.369, 8.294, 5.879], [9.338, 4.465, 5.4], [6.851, 8.294, 11.898], [8.583, 6.984, 5.488], [2.973, 9.179, 6.62], [0.384, 2.443, 10.212], [1.333, 9.26, 6.577], [5.412, 1.902, 7.794], [2.636, 3.625, 11.2], [9.041, 8.372, 6.145], [2.795, 10.148, 12.564], [1.845, 1.586, 6.476], [6.006, 9.172, 13.018], [5.596, 4.886, 7.52], [4.184, 3.126, 11.234], [5.868, 9.99, 9.512], [3.397, 1.702, 6.066], [8.35, 8.554, 12.379], [3.217, 5.222, 8.259], [0.969, 8.95, 8.134], [6.674, 5.241, 5.259], [6.434, 7.722, 24.315], [0.249, 4.254, 12.032], [10.39, 5.984, 24.688], [9.355, 6.174, 21.078], [4.214, 6.15, 14.594], [7.478, 3.991, 19.6], [2.332, 9.48, 24.735], [5.137, 9.471, 24.684], [2.65, 4.224, 22.911], [10.431, 4.235, 22.725], [1.424, 1.772, 20.475], [5.127, 4.158, 12.108], [2.332, 5.974, 24.729], [7.906, 0.725, 22.924], [6.432, 0.723, 24.311], [7.578, 9.476, 24.741], [8.25, 5.842, 19.463], [10.437, 0.726, 22.728], [5.264, 9.667, 17.132], [10.382, 2.487, 24.679], [2.656, 0.725, 22.92], [9.329, 9.37, 21.102], [5.187, 7.716, 22.726], [7.909, 7.729, 22.93], [3.64, 0.493, 16.861], [2.558, 9.157, 17.394], [4.779, 8.049, 15.091], [5.18, 4.221, 22.718], [2.326, 2.479, 24.73], [0.281, 9.336, 12.678], [2.853, 9.171, 19.476], [2.029, 4.359, 20.003], [10.361, 5.691, 17.058], [10.439, 7.741, 22.735], [3.583, 4.293, 15.266], [7.903, 4.231, 22.918], [3.77, 5.974, 23.202], [7.573, 2.476, 24.73], [9.021, 5.979, 23.214], [1.183, 4.228, 24.308], [3.136, 5.816, 19.176], [5.186, 0.718, 22.723], [3.945, 9.364, 21.113], [5.135, 5.967, 24.68], [5.583, 0.813, 20.462], [6.722, 6.059, 20.89], [0.016, 7.755, 20.504], [5.592, 7.741, 20.677], [5.131, 2.474, 24.677], [6.454, 9.517, 20.491], [8.949, 5.548, 15.566], [1.188, 7.729, 24.318], [1.183, 0.728, 24.313], [4.118, 5.984, 21.009], [3.772, 9.475, 23.207], [7.578, 5.972, 24.739], [9.016, 2.48, 23.205], [4.995, 4.628, 18.928], [10.388, 9.487, 24.699], [3.767, 2.475, 23.2], [4.086, 2.577, 20.749], [4.369, 7.746, 18.945], [6.536, 1.595, 18.718], [5.138, 4.135, 16.94], [2.306, 6.802, 14.929], [6.428, 4.224, 24.306], [10.332, 0.566, 20.583], [9.025, 9.48, 23.219], [2.657, 7.727, 22.923], [5.789, 4.146, 20.75], [9.188, 1.733, 19.564], [1.811, 9.424, 15.031], [0.914, 9.648, 19.705], [9.343, 4.481, 18.196], [2.061, 1.816, 17.696], [1.819, 6.549, 17.502], [10.47, 7.723, 16.125], [8.017, 2.594, 18.274], [5.738, 7.823, 17.238], [8.243, 2.669, 14.491], [8.81, 1.591, 16.79], [3.827, 0.534, 19.009], [6.925, 7.238, 18.57], [7.052, 8.306, 15.935], [0.76, 4.109, 16.076], [4.685, 0.191, 14.936], [2.302, 3.123, 16.147], [2.987, 4.077, 17.783], [5.985, 9.543, 14.826], [7.435, 0.211, 14.939], [1.254, 0.224, 13.646], [1.685, 7.973, 16.128], [9.811, 7.02, 18.712], [7.851, 4.512, 14.542], [6.079, 5.104, 14.711], [2.273, 1.459, 15.166], [4.461, 2.274, 16.683], [6.559, 2.34, 21.238], [2.629, 2.68, 19.458], [4.78, 6.204, 16.772], [7.072, 3.726, 16.833]]}, "structure_after_r2SCAN": {"cell_angstrom": [10.5, 10.5, 30.0], "elements": "O Si O O O O O O Si Si O O O Si O O O Si O O Si O O O Si Si O Si Si Si Si O O O O O O Si Si O Si O Si O O O O O Si Si O O O Si O O O Si O O Si O Si O O Si Si O O O O O Hf O O O Hf O O O O O O O O O Hf O Hf O O O O O O O Hf O O O O O Hf O Hf O O O Hf O Hf Hf Hf O O O Hf O Hf Hf O O O Hf Hf O Hf O Hf O O Hf O O O Hf O Hf Hf Hf O Hf O O O O O O O Ta Ta O O O O O O O Ta O Mo O Ta Mo O Ta O O O O Ta O O", "tags": "11000011000111110101000110110001100010001001010111000100100101010110100021211122221122221212212211122111121222221212111121122122212211111212211111111111111111111111111111111", "positions_angstrom": [[1.885, 7.012, 19.749], [0.804, 1.141, 9.324], [7.84, 9.416, 5.727], [8.157, 5.403, 7.516], [1.144, 0.239, 5.974], [3.814, 4.537, 5.714], [6.599, 8.799, 10.379], [6.555, 0.93, 9.851], [5.002, 1.686, 6.249], [2.759, 5.348, 6.677], [5.724, 2.92, 5.503], [4.081, 1.508, 11.616], [4.332, 9.974, 10.002], [3.295, 0.173, 11.056], [8.295, 4.695, 12.695], [6.603, 6.591, 11.938], [7.448, 3.324, 9.024], [9.485, 5.105, 11.62], [1.737, 1.59, 8.096], [10.048, 0.445, 14.352], [8.158, 5.497, 5.888], [0.932, 2.723, 5.776], [3.029, 6.828, 6.095], [9.14, 4.932, 10.016], [9.819, 8.207, 11.771], [9.995, 9.21, 8.779], [9.851, 8.533, 10.197], [1.145, 2.984, 11.525], [6.322, 9.556, 6.293], [4.019, 7.942, 6.711], [8.679, 4.283, 8.566], [5.178, 5.757, 10.075], [9.999, 6.611, 11.916], [1.177, 5.092, 6.576], [6.14, 9.698, 7.911], [0.122, 8.522, 5.731], [1.216, 1.772, 12.594], [4.744, 5.787, 8.573], [5.435, 4.437, 5.958], [9.903, 0.354, 8.829], [5.268, 5.688, 11.666], [5.652, 0.36, 5.632], [0.051, 3.935, 6.353], [4.1, 6.36, 12.524], [9.838, 3.474, 7.748], [4.94, 3.122, 9.821], [8.956, 8.503, 7.767], [1.877, 0.332, 10.248], [8.714, 1.047, 14.988], [6.169, 2.342, 9.128], [4.578, 7.365, 8.147], [5.369, 8.294, 5.879], [9.338, 4.465, 5.4], [6.863, 8.191, 11.849], [8.583, 6.984, 5.488], [2.973, 9.179, 6.62], [0.389, 2.433, 10.195], [1.333, 9.26, 6.577], [5.412, 1.902, 7.794], [2.638, 3.582, 11.209], [9.041, 8.372, 6.145], [2.838, 9.995, 12.445], [1.845, 1.586, 6.476], [5.94, 8.931, 12.984], [5.596, 4.886, 7.52], [4.177, 3.064, 11.229], [5.889, 9.97, 9.501], [3.397, 1.702, 6.066], [8.343, 8.545, 12.333], [3.217, 5.222, 8.259], [0.969, 8.95, 8.134], [6.674, 5.241, 5.259], [6.345, 7.368, 24.01], [0.239, 4.186, 12.058], [10.301, 5.63, 24.383], [9.289, 5.826, 20.783], [4.064, 5.882, 14.429], [7.373, 3.654, 19.268], [2.243, 9.126, 24.431], [5.048, 9.117, 24.38], [2.561, 3.87, 22.607], [10.342, 3.881, 22.42], [1.35, 1.446, 20.178], [5.134, 4.092, 12.104], [2.243, 5.62, 24.424], [7.817, 0.371, 22.619], [6.343, 0.369, 24.007], [7.489, 9.122, 24.436], [8.189, 5.489, 19.165], [10.348, 0.372, 22.423], [5.274, 9.365, 16.902], [10.293, 2.133, 24.374], [2.567, 0.371, 22.615], [9.258, 9.025, 20.801], [5.098, 7.362, 22.422], [7.82, 7.375, 22.626], [3.568, 0.183, 16.605], [2.535, 8.83, 17.135], [4.723, 7.667, 15.068], [5.091, 3.867, 22.414], [2.237, 2.125, 24.425], [0.343, 9.169, 12.522], [2.769, 8.848, 19.204], [1.999, 4.056, 19.71], [10.3, 5.402, 16.818], [10.35, 7.387, 22.431], [3.492, 3.944, 14.975], [7.814, 3.877, 22.614], [3.681, 5.62, 22.897], [7.484, 2.122, 24.425], [8.932, 5.625, 22.91], [1.094, 3.874, 24.003], [3.094, 5.495, 18.817], [5.096, 0.364, 22.419], [3.878, 9.037, 20.824], [5.046, 5.613, 24.375], [5.499, 0.433, 20.169], [6.659, 5.707, 20.582], [-0.049, 7.412, 20.22], [5.518, 7.372, 20.416], [5.042, 2.12, 24.372], [6.385, 9.142, 20.19], [8.839, 5.334, 15.416], [1.099, 7.375, 24.013], [1.094, 0.374, 24.008], [4.064, 5.658, 20.679], [3.683, 9.121, 22.902], [7.489, 5.618, 24.434], [8.927, 2.126, 22.9], [4.874, 4.154, 18.644], [10.299, 9.133, 24.394], [3.678, 2.121, 22.896], [3.985, 2.206, 20.516], [4.324, 7.454, 18.67], [6.504, 1.21, 18.408], [5.086, 3.795, 16.627], [2.142, 6.474, 14.647], [6.339, 3.87, 24.002], [10.263, 0.221, 20.304], [8.936, 9.126, 22.914], [2.568, 7.373, 22.618], [5.708, 3.786, 20.456], [9.113, 1.434, 19.349], [1.758, 9.133, 14.797], [0.848, 9.314, 19.434], [9.324, 4.147, 17.945], [1.997, 1.489, 17.438], [1.721, 6.24, 17.232], [10.389, 7.49, 15.9], [7.969, 2.24, 18.032], [5.548, 7.459, 16.975], [8.278, 2.433, 14.25], [8.847, 1.311, 16.566], [3.782, 0.201, 18.743], [6.831, 6.724, 18.141], [7.009, 8.038, 15.721], [0.656, 3.813, 15.778], [4.599, -0.153, 14.788], [2.199, 2.844, 15.896], [2.849, 3.76, 17.481], [6.033, 9.321, 14.779], [7.405, 0.033, 14.776], [1.282, 0.057, 13.493], [1.599, 7.686, 15.858], [9.726, 6.707, 18.439], [7.737, 4.234, 14.484], [5.954, 4.864, 14.672], [2.255, 1.107, 14.99], [4.414, 1.959, 16.456], [6.466, 1.981, 20.915], [2.568, 2.362, 19.187], [4.466, 5.827, 16.678], [7.05, 3.391, 16.494]]}, "run_times": ["melt and quench of 2 cells with the learned potential PET-MAD, 64 runs (173 atoms): 2,261 to 5,002 s each on 4 vCPUs (AMD EPYC, Intel Xeon).", "r²SCAN relaxation, 128 runs (173 atoms): 143 to 1,154 s each on 16 vCPUs (AMD EPYC, Intel Xeon).", "HSE06 single point, 4 runs (173 atoms): 465 to 1,065 s each on 16 vCPUs (AMD EPYC, Intel Xeon)."]}